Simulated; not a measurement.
{"formula": "ScPd3Au2", "space_group": "Cmmm", "property": "relaxed structure and formation energy", "method": {"name": "r²SCAN", "program": "dft", "known_error": "On alloys and other crystals with few anions or none in our tests, it missed measured formation enthalpies by 0.05 eV per atom and volumes by 1.5% on average. Its competing phases and elements may have used one too. Put on one zero, their energies agreed within 0.13 meV per atom in nine of ten, but about one magnetic run in fifty ended in another state."}, "notes": ["A learned potential took the relaxation's first steps, and DFT finished it. No distortion of lower symmetry was looked for, except any that an order of spins or orbitals brings, so the crystal may be unstable against one.", "The values with spin–orbit coupling rest on a further run, with no atom moved. All the others leave it out.", "The hull is built from a list of measured and predicted phases of these elements, in the same method. Most of those were relaxed by a learned potential and then loosely by DFT, which in a few left the potential's cell as it was.", "In our tests the cohesive energies of 22 transition metals missed by 0.4 eV per atom on average, and a compound carries its elements' errors in proportion.", "The states at the Fermi level are averaged over about 0.1 eV.", "A label such as Pd1 counts that element's sites, in the structure's order.", "The formation energy is relative to hcp Sc (ferromagnetic in r²SCAN, unlike the real metal; the moments lower it by about 40 meV per atom), fcc Pd (ferromagnetic in r²SCAN, unlike the real metal; the moments lower it by about 10 meV per atom) and fcc Au.", "Our list of phases has no other structure of this formula, so none was compared."], "values": {"formation_energy_eV_per_atom": -0.646, "energy_above_hull_meV_per_atom": 0, "cohesive_energy_eV_per_atom": 4.51, "band_gap_eV": 0.0, "states_at_fermi_level_per_eV_per_atom": 0.31, "unenhanced_sommerfeld_coefficient_mJ_per_K2_per_mol_of_atoms": 0.73, "density_g_per_cm3": 12.88, "volume_Å3_per_atom": 16.29, "magnetic_order": "none", "formation_energy_with_spin_orbit_eV_per_atom": -0.651, "band_gap_with_spin_orbit_eV": 0.0, "states_at_fermi_level_with_spin_orbit_per_eV_per_atom": 0.32, "dimensions_of_bonding": 3, "is_polar": false, "nearest_neighbours_Å": {"Pd–Au": 2.81, "Sc–Pd": 2.81}, "neighbours": {"Sc": "8 Pd (4 at 2.81 and 4 at 2.83 Å) and 4 Au at 2.86 Å [cuboctahedron]", "Pd1": "4 Au at 2.81 Å, 4 Sc at 2.81 Å and 4 Pd at 2.88 Å [cuboctahedron]", "Pd2": "6 Au (4 at 2.81 and 2 at 2.88 Å), 2 Sc at 2.83 Å and 4 Pd (2 at 2.88 and 2 at 2.90 Å) [cuboctahedron]", "Au": "8 Pd (6 at 2.81 and 2 at 2.88 Å), 2 Sc at 2.86 Å and 2 Au at 2.94 Å [cuboctahedron]"}, "shortest_distances_of_other_pairs_Å": {"Sc–Sc": 3.92}, "lowest_mixture_of_other_formulas": [{"formula": "ScPd3Au4", "space_group": "Immm", "share_of_atoms": 0.4, "formation_energy_eV_per_atom": -0.484, "structure_is_by_analogy": true}, {"formula": "Sc2Pd5Au", "space_group": "Pbam", "share_of_atoms": 0.4, "formation_energy_eV_per_atom": -0.895, "structure_is_from": "OQMD"}, {"formula": "ScPd6Au5", "space_group": "Immm", "share_of_atoms": 0.2, "formation_energy_eV_per_atom": -0.39, "structure_is_from": "Alexandria"}], "energy_above_that_mixture_meV_per_atom": -16}, "structure": {"cell": {"a": 4.043, "b": 12.346, "c": 3.917}, "sites": [["Sc", "2a", 0, 0, 0], ["Pd", "2c", 0.5, 0, 0.5], ["Pd", "4j", 0, 0.1657, 0.5], ["Au", "4i", 0, 0.3366, 0]], "relaxed_in": "r²SCAN", "before_relaxation": {"source": "a calculated one from the Alexandria database", "space_group": "Cmmm", "cell": {"a": 4.086, "b": 12.426, "c": 3.957}, "sites": [["Sc", "2a", 0, 0, 0], ["Pd", "2c", 0.5, 0, 0.5], ["Pd", "4j", 0, 0.1651, 0.5], ["Au", "4i", 0, 0.3362, 0]]}}, "notes_on_the_results": {"notes": ["The relaxed crystal is itself among the listed phases, one from Alexandria.", "No lower state came from starting with parallel spins."]}, "run_times": {"relaxation_and_ground_state": ["The learned potential PET-MAD, first guess at the structure, which DFT may not use (6 atoms): 16 s on 4 vCPUs (AMD EPYC).", "r²SCAN single point, 5 runs (6 atoms): from 6 s (336 k-points, light settings) to 37 s (864 k-points) on 4 vCPUs, summing to 1.8 min.", "r²SCAN relaxation (6 atoms, 378 k-points, 6 steps): 27 s on 4 vCPUs (Intel Xeon Platinum 8259CL).", "r²SCAN relaxation (6 atoms, 864 k-points, 4 steps): 8 s on 16 vCPUs (AMD EPYC).", "r²SCAN single point with band energies (6 atoms, 480 k-points, bands at 358 k-points): 11 s on 16 vCPUs (AMD EPYC).", "r²SCAN single point with density of states (6 atoms, 192 k-points, 1,536-point k-mesh for the density of states): 11 s on 4 vCPUs (Intel Xeon 6975P-C).", "r²SCAN+SOC single point with density of states (6 atoms, 192 k-points, 1,536-point k-mesh for the density of states): 23 s on 16 vCPUs (AMD EPYC).", "Together these used 22 vCPU-minutes."]}}